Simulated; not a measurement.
{"formula": "LuPdAs", "space_group": "P-62m", "property": "Seebeck coefficient against doping and temperature", "of": {"carriers": "holes"}, "method": {"name": "Boltzmann equation at a constant relaxation time, on HSE06's bands with spin–orbit coupling, as our own script fitted them to its levels and r²SCAN's", "program": "The DFT code and BoltzTraP2 26.3.1", "known_error": "In our tests on five undoped semimetals at 300 K, it had the wrong sign in two, and missed the measured coefficients by 8 to 79 μV/K, while it gave another, Fe₂VAl, a false gap of about 1 eV. In later tests with the DFT code on ScAs and WSi₂, whose bands overlap by over 1 eV, it had the right signs, and missed their small coefficients by up to 7 μV/K. Our only test on a doped crystal whose bands overlap by over 0.1 eV in r²SCAN was Cu₃SbSe₄, which is really a semiconductor, and there it missed measured coefficients by up to 370 μV/K."}, "notes": ["BoltzTraP2 interpolated the bands from 497 k-points that symmetry leaves distinct, and misses further points near the edges by about 2 meV.", "Each mass is that of one parabolic band with as many holes and the same conductivity or Seebeck coefficient. Those are of the holes alone, and count the undoped crystal's own among them.", "The values without an axis are for grains of all orientations side by side.", "While one sign of carrier conducts, the coefficient depends on how the relaxation time changes with energy, and not on its length. The second set of values has scattering in proportion to the density of states, which in doped crystals missed measurements by more, nearly always falling short, and sometimes had the wrong sign. Among undoped semimetals it had the measured sign in CoSi, NbP, NbAs, TaAs and ScAs, but on r²SCAN's bands not in Fe₂VAl.", "Doping only moves the Fermi level in the static crystal's bands, which is crude at 10²¹ per cm³. Phonon drag and polarons are left out, and whether the crystal can be so doped or so heated isn't calculated."], "caution": "Some of these results are doubtful; see the notes after them.", "values": {"net_doping_per_cm3": [1e+18, 1e+19, 1e+20, 1e+21], "seebeck_coefficient_microvolt_per_K": {"300 K": [-6, -6, -1, 23], "600 K": [-1, 0, 7, 41], "900 K": [0, 1, 8, 49]}, "seebeck_coefficient_with_scattering_by_density_of_states_microvolt_per_K": {"300 K": [1, 1, -2, 50], "600 K": [3, 3, 6, 62], "900 K": [19, 19, 25, 73]}, "seebeck_coefficient_by_axis_microvolt_per_K": {"a": {"300 K": [-16, -15, -10, 21], "600 K": [-11, -11, -4, 31], "900 K": [-8, -8, -2, 31]}, "c": {"300 K": [1, 1, 5, 24], "600 K": [6, 7, 14, 47], "900 K": [6, 7, 15, 59]}}, "conductivity_over_relaxation_time_1e18_per_ohm_m_s": {"300 K": [39, 39, 39, 61], "600 K": [43, 43, 43, 63], "900 K": [49, 49, 49, 66]}, "conductivity_over_relaxation_time_by_axis_1e18_per_ohm_m_s": {"a": {"300 K": [24, 24, 23, 35], "600 K": [26, 26, 26, 34], "900 K": [29, 29, 29, 35]}, "c": {"300 K": [71, 71, 71, 110], "600 K": [77, 78, 79, 120], "900 K": [89, 89, 90, 130]}}, "undoped_seebeck_coefficient_microvolt_per_K": {"300 K": -6, "600 K": -1, "900 K": 0}, "undoped_seebeck_coefficient_with_scattering_by_density_of_states_microvolt_per_K": {"300 K": 1, "600 K": 3, "900 K": 19}, "undoped_seebeck_coefficient_by_axis_microvolt_per_K": {"a": {"300 K": -16, "600 K": -11, "900 K": -8}, "c": {"300 K": 1, "600 K": 6, "900 K": 6}}, "undoped_conductivity_over_relaxation_time_1e18_per_ohm_m_s": {"300 K": 39, "600 K": 43, "900 K": 49}, "undoped_conductivity_over_relaxation_time_by_axis_1e18_per_ohm_m_s": {"a": {"300 K": 24, "600 K": 26, "900 K": 29}, "c": {"300 K": 71, "600 K": 77, "900 K": 89}}, "undoped_carriers_of_each_sign_per_cm3": {"300 K": 1.5e+20, "600 K": 2.1e+20, "900 K": 3e+20}, "fermi_level_below_the_valence_band_top_eV": {"300 K": [0.15, 0.15, 0.17, 0.32], "600 K": [0.14, 0.15, 0.16, 0.33], "900 K": [0.15, 0.15, 0.16, 0.33]}, "conductivity_mass_in_electron_masses": {"300 K": [0.17, 0.17, 0.19, 0.46], "600 K": [0.24, 0.24, 0.26, 0.46], "900 K": [0.31, 0.31, 0.33, 0.46]}, "seebeck_mass_in_electron_masses": {"300 K": [0.46, 0.46, 0.5, 0.79], "600 K": [0.62, 0.62, 0.65, 0.83], "900 K": [0.71, 0.71, 0.72, 0.8]}, "highest_power_factor_over_relaxation_time_1e10_W_per_m_K2_s": {"300 K": 4.4, "600 K": 11, "900 K": 16}, "doping_at_that_power_factor_per_cm3": {"300 K": 6e+20, "600 K": 1e+21, "900 K": 1e+21}, "seebeck_coefficient_at_that_power_factor_microvolt_per_K": {"300 K": 30, "600 K": 41, "900 K": 49}, "overlap_of_these_bands_eV": 0.23}, "structure": {"cell": {"a": 6.979, "c": 3.921}, "sites": [["Lu", "3f", 0.4028, 0, 0], ["Pd", "3g", 0.7333, 0, 0.5], ["As", "1a", 0, 0, 0], ["As", "2d", "1/3", "2/3", 0.5]], "relaxed_in": "r²SCAN", "starting_structure": "a calculated one from the Open Quantum Materials Database"}, "ground_state": {"method": "r²SCAN", "program": "dft", "energy_above_hull_meV_per_atom": 27, "magnetic_order": "none"}, "notes_on_the_results": {"notes": ["The bands are r²SCAN's, corrected by a fit to HSE06's own levels at 51 k-points. Near the edges the fit misses a point that is left out of it by about 14 meV, on average.", "The bands have an overlap of 0.23 eV, against an overlap of 0.23 eV in r²SCAN with spin–orbit coupling. A narrow gap or an overlap can change much with the method, and these results with it.", "Within 0.3 eV of their top, the valence bands have maxima at a point near k = (0.13, 0, 0.1) (2 valleys, in one spin–orbit branch), at a point near k = (0.08, 0.07, 0.1) (2 valleys, in one spin–orbit branch, 0.02 eV lower), at a point near k = (0.37, 0, 0) (6 valleys, in one spin–orbit branch, 0.21 eV lower) and at a point near k = (0.37, 0, 0) (6 valleys, in one spin–orbit branch, 0.24 eV lower). Here k is in the reciprocal axes of the conventional cell. Valleys with a barrier of under 15 meV between them count as one. Where the coupling parts the spins, a valley that is named for a point may lie beside it.", "If the real crystal has a gap, even HSE06 may leave it too narrow or closed, since the structure was relaxed without one, which can move the bonds that set it.", "The undoped crystal's own electrons and holes change the coefficient by 10 μV/K or more up to 10²⁰ per cm³ at 300 K, up to 10²⁰ at 600 K and up to 10²¹ at 900 K, and the second set's often at heavier doping and lower temperature too. Those values, of which some even have their sign reversed, hang on the overlap, and on giving electrons and holes the same relaxation time.", "The undoped values hang on the overlap, and the coefficient above all on the assumption that electrons and holes have the same relaxation time. At 300 and 600 K the two sets disagree even in its sign, so the bands alone don't settle it.", "The highest power factor is sought among the dopings of 10¹⁷ to 10²¹ per cm³ that give the coefficient the carriers' own sign, and leave the Fermi level within 0.5 eV of the overlap. At 600 and 900 K it is still rising at one of those limits. At 300, 600 and 900 K its coefficient is under 100 μV/K in size, so the carriers' own conduction of heat would leave a poor thermoelectric.", "The remaining notes are on the crystal's structure and ground state.", "Another structure of this formula, one built by analogy with a form of TmPdAs, in space group Pnma, lies 12 meV per atom below the crystal."]}, "run_times": {"this_property": ["r²SCAN+SOC single point with band energies, 12 runs (9 atoms, 396 k-points): from 26 s (bands at 75 k-points) to 85 s (bands at 30 k-points) on 16 vCPUs, summing to 11 min.", "Gaussian-process model of a hybrid's correction to the bands, 4 runs: 3 to 4 s each on 4 vCPUs (AMD EPYC), summing to 13 s.", "HSE06+SOC single point with band energies, 7 runs (9 atoms, 45 k-points, bands at 6 k-points, light settings): 4.0 to 4.7 min each on 32 vCPUs (Intel Xeon), summing to 31 min.", "BoltzTraP2, band interpolation and Boltzmann transport (9 atoms, 16 bands, 497 irreducible k-points): 39 s on 4 vCPUs (AMD EPYC).", "BoltzTraP2, band interpolation and search for valleys (9 atoms, 16 bands, 497 irreducible k-points): 27 s on 4 vCPUs (AMD EPYC).", "Together these used 19 vCPU-hours."]}}